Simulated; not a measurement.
{"formula": "RbAlTi2O6", "space_group": "C2/c", "property": "Bader charges", "method": {"name": "r²SCAN, with Bader's analysis of the density", "program": "our DFT code", "known_error": "In our tests on over 100 crystals, our DFT code's and VASP's mean charges of an element differed by 0.01 e in the median, and by about 0.3 e at most, in perchlorates, where our DFT code's match a calculation with all the electrons."}, "notes": ["Sites are numbered by element in the order of the structure's list, and are given only where an element's atoms differ by 0.05 e or more.", "A Bader charge is not an oxidation state: in a salt it's usually smaller, and in an alloy it also counts how the atoms share the space.", "Our own script averages the atoms' charges, and gives any maximum of the density on a bond between two like atoms of a non-metal or metalloid to those atoms.", "The remaining notes are on the crystal's structure and ground state.", "In a wide-gap oxide of Ti, V, Nb, Ta, Mo or W, the gap in r²SCAN is typically 0 to 15% below the measured edge of absorption, by our tests."], "values": {"mean_charges_e": {"Rb": 0.87, "Al": 2.57, "Ti": 2.3, "O": -1.34}, "charges_of_unlike_sites_e": {"O1": -1.38, "O2": -1.24, "O3": -1.39}, "mean_basin_volumes_Å3": {"Rb": 25.2, "Al": 3.6, "Ti": 7.9, "O": 17.6}}, "structure": {"cell": {"a": 9.03, "b": 11.839, "c": 6.163, "beta": 111.06}, "sites": [["Rb", "4e", 0, 0.1015, 0.25], ["Al", "4e", 0, 0.7917, 0.25], ["Ti", "8f", 0.1408, 0.419, 0.1451], ["O", "8f", 0.06, 0.2885, 0.0047], ["O", "8f", 0.1244, 0.4659, 0.4362], ["O", "8f", 0.1503, 0.1135, 0.7468]], "relaxed_in": "r²SCAN", "starting_structure": "a calculated one from the Alexandria database"}, "ground_state": {"method": "r²SCAN", "program": "our DFT code", "energy_above_hull_meV_per_atom": 65, "magnetic_order": "none"}, "notes_on_the_results": {"notes": ["The basins leave out 2% of the cell, where the density is under 0.001 electrons per bohr³."]}, "run_times": {"this_property": ["Our DFT code, r²SCAN single point with Bader charges (20 atoms, 150 k-points): 9 s on 16 vCPUs (AMD EPYC)."]}}